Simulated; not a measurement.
{"formula": "YPt2Zn2", "space_group": "P2_1/m", "property": "Bader charges", "method": {"name": "r²SCAN, with Bader's analysis of the density", "program": "our DFT code", "known_error": "In our tests on over 100 crystals, our DFT code's and VASP's mean charges of an element differed by 0.01 e in the median, and by about 0.3 e at most, in perchlorates, where our DFT code's match a calculation with all the electrons."}, "notes": ["Sites are numbered by element in the order of the structure's list, and are given only where an element's atoms differ by 0.05 e or more.", "A Bader charge is not an oxidation state: in a salt it's usually smaller, and in an alloy it also counts how the atoms share the space.", "Our own script averages the atoms' charges, and gives any maximum of the density on a bond between two like atoms of a non-metal or metalloid to those atoms.", "Electrons between the atoms, as in an electride, count as an atom's unless the density has a maximum there.", "The values leave out spin–orbit coupling."], "caution": "The crystal's structure or ground state is in some doubt; see the notes after the results.", "values": {"mean_charges_e": {"Y": 1.83, "Pt": -1.26, "Zn": 0.34}, "charges_of_unlike_sites_e": {"Zn1": 0.3, "Zn2": 0.39}, "mean_basin_volumes_Å3": {"Y": 14.7, "Pt": 24.4, "Zn": 14.3}}, "structure": {"cell": {"a": 5.036, "b": 4.467, "c": 8.36, "beta": 101.72}, "sites": [["Y", "2e", 0.1135, 0.25, 0.2919], ["Pt", "2e", 0.1202, 0.25, 0.93], ["Pt", "2e", 0.6675, 0.25, 0.4805], ["Zn", "2e", 0.2999, 0.25, 0.6676], ["Zn", "2e", 0.6313, 0.25, 0.9761]], "relaxed_in": "r²SCAN", "starting_structure": "a calculated one from the Alexandria database"}, "ground_state": {"method": "r²SCAN", "program": "our DFT code", "energy_above_hull_meV_per_atom": 60, "magnetic_order": "none"}, "notes_on_the_results": {"notes": ["The remaining notes are on the crystal's structure and ground state.", "The crystal's relaxation moved far from the starting structure.", "Another structure of this formula, one from OQMD in space group I4/mmm, lies 41 meV per atom below the crystal."]}, "run_times": {"this_property": ["Our DFT code, r²SCAN single point with Bader charges (10 atoms, 480 k-points): 10 s on 16 vCPUs (AMD EPYC)."]}}